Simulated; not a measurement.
{"formula": "K3Sb", "space_group": "P6_3/mmc", "property": "band gap", "method": {"name": "HSE06, without phonons or spin–orbit coupling, but for the values that name the coupling", "program": "dft"}, "notes": ["The change that spin–orbit coupling makes to the gap is from HSE06 made self-consistent with it.", "In our tests on 16 gaps under 4 eV, HSE06 with the coupling was 0.2 eV narrower than measured on average, and it can be 1 eV narrower in an ionic crystal."], "values": {"band_gap_eV": 0.98, "gap_type": "direct", "valence_top_at": "Γ", "conduction_bottom_at": "Γ", "least_direct_gap_eV": 0.98, "band_gap_with_spin_orbit_eV": 0.85, "least_direct_gap_with_spin_orbit_eV": 0.85}, "measured": ["Measured: band gap 1.1 eV (α).", "Measured: band gap 1.1 eV (hexagonal, Na3As type, n-type).", "Measured: band gap 1.1 eV (hexagonal, n-type photocathode)."], "structure": {"cell": {"a": 6.029, "c": 10.675}, "sites": [["K", "2b", 0, 0, 0.25], ["K", "4f", "1/3", "2/3", 0.5832], ["Sb", "2c", "1/3", "2/3", 0.25]], "relaxed_in": "r²SCAN+rVV10", "starting_structure": "a measured one from the Crystallography Open Database"}, "ground_state": {"method": "r²SCAN+rVV10", "program": "dft", "energy_above_hull_meV_per_atom": 0, "band_gap_eV": 0.79, "band_gap_with_spin_orbit_eV": 0.68, "magnetic_order": "none"}, "notes_on_the_results": {"notes": ["The valence bands are as high at H, to within 0.01 eV."], "on_the_method": {"known_error": "In our tests on 27 semiconductors to which it gave under 1 eV, HSE06 missed the measured gap by 0.2 eV on average."}}, "run_times": {"this_property": ["HSE06 single point with band energies (8 atoms, 75 k-points, bands at 6 k-points): 25 s on 16 vCPUs (AMD EPYC).", "HSE06 single point (8 atoms, 18 k-points): 10 s on 16 vCPUs (AMD EPYC).", "HSE06+SOC single point (8 atoms, 18 k-points): 35 s on 16 vCPUs (AMD EPYC).", "Together these used 19 vCPU-minutes."]}}